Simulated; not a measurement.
{"title": "A matched pair for the selective deposition of Ru: RuCp₂, with hexyne as the inhibitor, on Ru(0001) and on SiOCH", "precursor": "RuCp₂ [bis(cyclopentadienyl)ruthenium]", "inhibitor": "hexyne [3-hexyne]", "co-reactant": "H₂ [hydrogen]", "series": ["Selective deposition: each precursor, after hexyne [3-hexyne], on two surfaces. The first is bare Ru(0001), and the second is methylated amorphous SiO₂ (a model of SiOCH), with 2.8 Si–CH₃ and 1.4 OH per nm²", "Selective deposition: RuCp₂ [bis(cyclopentadienyl)ruthenium], after each inhibitor, on two surfaces. The first is bare Ru(0001), and the second is methylated amorphous SiO₂ (a model of SiOCH), with 2.8 Si–CH₃ and 1.4 OH per nm²"], "method": "Plane-wave PAW DFT, on periodic slabs. Learned potentials quenched any glass and proposed the poses and paths, and r²SCAN+rVV10 refined the lowest, so it gives the structures, bond lengths and charges. The other functionals' energies are single points on those structures, with hybrids only where the slab has a gap. A lower pose or path may exist, and only a few sorts of first reaction were searched. On a layer those were up to three sorts at what is left of the surface, and one attack on the inhibitor.", "known_errors": "Such calculations failed our test of whether they predict a measured selectivity. A kinetic rule, which we fixed beforehand, turned their energies into a call of growth on one surface, on the other, or with no selectivity. It was right for 22 of 50 published cases (44%), where always saying “no selectivity” is right for 25. Of the 25 selective cases it got 6 and had 3 backwards, and it called 9 of the other 25 selective. Where all the functionals agreed it was right for 19 of 38. On 24 further cases it got 11, as does that same guess. This tests the slabs, the energies and that rule together, and says nothing of any one energy's accuracy. The simpler comparisons of rates that are given here weren't tested themselves, and neither they nor the methods' agreement should be read as a forecast of whether or where a film grows. Each surface is one small, ideal patch, which is taken to stay as it is. A rate is that of the most reactive site that was found, however scarce, so a face with few such sites can seem as reactive as one with many. Steps, grain boundaries, dirt, later reactions, the precursor's decomposition in the gas and the growth of nuclei are left out, so a ratio of first steps' rates isn't a film's selectivity. This method's transition states missed our check against measurements: r²SCAN+rVV10 put 18 of 19, mostly of small molecules on silicon and metals, lower against the gas than experiments do, and was off by 0.38 eV on average (76% of their mean size, or 3.7 decades in a rate at 250 °C), and rev-vdW-DF2 by 0.30 eV (59%). A second check judged r²SCAN+rVV10's mean errors by pass marks that we fixed beforehand. Its measurements are mostly of small molecules, and its desorptions mostly of weakly bound ones, near 200 K. The 55 free-energy barriers to desorption from metals were 22% off, mostly too high, which passes, but is no better than guessing one value for all (rev-vdW-DF2 was 30% off, mostly too low, and misses). Without Au and Ag r²SCAN+rVV10's error is 32%, which would miss. The 31 on bare oxides and graphite were 18% off, which passes (rev-vdW-DF2 was 29% off, and misses). The 20 prefactors of desorption were 1.5 decades off, mostly too high, which only just passes, but is no better than guessing one value for all. The 16 free-energy barriers to a first reaction on metals were 26% off, mostly too low, which misses (rev-vdW-DF2 was 26% off, mostly too low, and misses). The 14 free-energy barriers to a layer's decomposition on metals were 51% off, mostly too high, which misses, and is no better than guessing one value for all (rev-vdW-DF2 was 50% off, and misses). The worst was four times too high, in a perfect layer that left its fragments no free site, and 3 more layers gave no value. The 10 chances that a precursor reacts at a collision were 4.2 decades off, too high in 8, which misses, and is no better than guessing one value for all (rev-vdW-DF2 was 4.0 decades off, too high in 8, and misses). About half of those references are our estimates from the dose that saturates a face, whereas the calculation is for its best site. The 12 chances that H₂ or CH₄ reacts at a collision with a metal were 1.6 decades off, too high in 12, which passes (rev-vdW-DF2 was 1.0 decades off, too high in 10, and passes). The 43 full layers' densities were 27% off, which misses. On metals the outcome was right for 42 of 43 molecules that react on heating, and 18 of 27 that leave whole, which misses. Another 5 of its slowest cases hadn't ended. No rate was checked for a precursor of Mo, Ru or Hf, on a native oxide, or for any precursor on a layer. The SiOCH slab may not be in its lowest form. ", "definitions": "Energies are electronic ones, in eV, with no zero-point term. A binding energy, a top and a reaction energy count from the surface and the molecule apart, and are negative where they lie lower. A reaction's top is its highest saddle, or what stands in for one, and its products may lie higher still. Its barrier is that top above the whole molecule's bound state, as it's given. No barrier was searched between that state and the gas or a path's start, so the desorption barrier is taken as the binding's size. A reaction's values are those of the site where its path was followed, and its product may lie lower at another. A table of the fastest reaction's rates takes each method's own fastest at each temperature. But on a layer each reaction's way in from the gas was followed too, and gives the top where it's the harder step. A layer's loss counts from the intact layer, with any co-reactant apart. It's that of one of the better-held molecules, so a weaker one may go sooner, and the last ones later. A method that has no value for it is given r²SCAN+rVV10's in the fates. Those and the uptakes are a freshly dosed layer's, before any co-reactant. A star marks what is bound to the surface, and ·H a molecule or ligand that has taken up a hydrogen.", "rates": {"about": "Rates are by transition-state theory, from each named method's energies on r²SCAN+rVV10's structures, with a value for each temperature. The spread is the range of the methods' logarithms. rev-vdW-DF2 and optB88-vdW are close kin, so their agreement shows little. Gases are ideal, with their translation, rigid rotation, symmetry number and spin. Calculated vibrations are r²SCAN+rVV10's harmonic ones, of the whole molecule and of the surface's light atoms that it engages. A small imaginary one counts as real, and any under 50 cm⁻¹ is raised to that. Estimated vibrations come from a rule of ours, which turns a gas's rigid motions into soft vibrations and is fitted to calculated ones, so their prefactors are only typical ones. On 919 calculated states, most of them outside that fit, it misses the free energy's thermal part by 12% on average (about 13-fold in a rate at 280 °C), and by far more with bulky ligands, so it's shifted to match a like calculated state where there is one. For a bulky precursor that is bonded or reacting on an insulator's layer, that shift instead comes from fits of ours to how tightly its structure is held, made on about 4,000 calculated states. With each face left out in turn, they miss those states' thermal part by 5% on average (about threefold in a rate at 250 °C). They're less sure in the most crowded states, and at a top that is no saddle. On a conductor's layer the same fits are used, and are less sure, since they were made on insulators. They're corrected there by half of their mean miss on the clean face, for that precursor or else for others. Every site is taken to cover 0.2 nm², to match the calculated one, to ignore its neighbours and to trap each molecule that strikes it while it's empty. Desorption follows from that by detailed balance. “At once” marks a constant over kT/h, about 10¹³ s⁻¹, where this theory fails and no spread is given. A reaction's rate is how fast an unreacted site is converted for good, if that were its only reaction. A product can fall back until its by-product leaves, or until a further step uses it up, which is assumed to take a second. Only the time that a site spends unreacted is counted, so a rate can exceed that step's. A layer's group that leaves as a molecule counts as lost only once it's in the gas. An H atom that splits off an arriving molecule on a metal is assumed not to return. The rate includes the wait for a molecule, so it can't exceed the collisions, and methods that all reach that limit may still differ on the barrier. Tunnelling, other conformers and a weakly bound molecule's free gliding are left out, so the spread isn't the whole error. These are single steps on an ideal face, and not rates of growth.", "celsius": [150, 250, 350], "pressures_Pa": {"precursor": 10, "inhibitor": 100, "co-reactant": 100}}, "surfaces": {"Ru(0001)": {"is": "bare Ru(0001)", "work_function_eV": {"r²SCAN+rVV10": 5.15}}, "SiOCH": {"is": "methylated amorphous SiO₂ (a model of SiOCH), with 2.8 Si–CH₃ and 1.4 OH per nm²", "note": "This is one patch of 1.5 nm² of one glass, whose sites differ from each other and from other patches'. It has strained small rings, and hollows about 5 Å deep. Its methyls are all on top, where a real low-k film also has them inside, and often pores.", "slab's_band_edges_from_the_vacuum_eV": {"r²SCAN+rVV10": {"highest_filled": -7.73, "lowest_empty": -1.43}, "HSE06-D3(BJ)": {"highest_filled": -8.57, "lowest_empty": -1.24}}}}, "precursor_on_the_clean_surfaces": {"Ru(0001)": {"cell": "1.01 nm², 64 atoms before the gas, 3×3 k-points and 510 eV", "doubts": ["Some of these results are doubtful; see the notes after them."], "whole_molecule": {"shortest_distances_Å": {"its Ru to the face's Ru": 2.47, "its C to the face's Ru": 2.13}, "its_most_stretched_bond": "Ru–C, by 111%", "bader_charge_of_the_bound_molecule_e": -0.47, "binding_energy_eV": {"r²SCAN+rVV10": -2.71, "rev-vdW-DF2": -2.33, "optB88-vdW": -2.21, "spread": "0.50 eV (18%)"}, "vibrations": "calculated"}, "fastest_reaction_by_r²SCAN+rVV10_at_250_C": {"equation": "RuCp₂ → C₁₀H₉Ru* + H*, by C–H scission", "doubts": ["Some of these results are doubtful; see the notes after them."], "sort": "scission of one of its C–H bonds", "lengths_at_its_top_Å": {"C–H, parting": 1.55}, "bader_charge_of_the_gas's_atoms_at_its_end_e": -0.76, "vibrations": "calculated", "log10_prefactor_per_second_at_250_C": 12.5, "notes_on_the_results": {"doubts": ["By r²SCAN+rVV10 at 250 °C its H could return within a second, so its rate holds only if that H is carried off."]}}, "log10_rate_of_the_fastest_reaction_per_site_per_second": {"r²SCAN+rVV10": [4.2, 4.2, 4.1], "rev-vdW-DF2": [4.2, 4.2, 4.1], "optB88-vdW": [4.2, 4.2, 4.1], "spread": [0.0, 0.0, 0.0]}, "notes_on_the_results": {"doubts": ["The bound molecule comes within 2.9 Å of its periodic image, so its energy includes that contact.", "The bound molecule has a bond far longer than in the gas (Ru–C, by 111%), so it's only loosely called whole. Its binding, and the barriers that count from it, are those of a molecule that has already opened or partly come apart."]}}}, "inhibitor_on_the_clean_surfaces": {"Ru(0001)": {"cell": "1.01 nm², 64 atoms before the gas, 3×3 k-points and 510 eV", "whole_molecule": {"shortest_distances_Å": {"its C to the face's Ru": 2.1}, "its_most_stretched_bond": "C–C, by 18%", "bader_charge_of_the_bound_molecule_e": -0.62, "binding_energy_eV": {"r²SCAN+rVV10": -3.57, "rev-vdW-DF2": -3.21, "optB88-vdW": -3.04, "spread": "0.53 eV (15%)"}, "vibrations": "calculated", "desorption": {"log10_prefactor_per_second_at_250_C": 18.8, "log10_rate_constant_per_second": {"r²SCAN+rVV10": [-23.7, -15.5, -10.0], "rev-vdW-DF2": [-19.3, -12.0, -7.1], "optB88-vdW": [-17.3, -10.4, -5.7], "spread": [6.4, 5.1, 4.3]}}}, "fastest_reaction_by_r²SCAN+rVV10_at_250_C": {"equation": "hexyne → C₆H₉* + H*, by C–H scission", "doubts": ["Some of these results are doubtful; see the notes after them."], "sort": "scission of one of its C–H bonds", "lengths_at_its_top_Å": {"C–H, parting": 1.59}, "bader_charge_of_the_gas's_atoms_at_its_end_e": -0.98, "barrier_eV": {"r²SCAN+rVV10": 0.36, "rev-vdW-DF2": 0.35, "optB88-vdW": 0.42, "spread": "0.07 eV (19%)"}, "top_eV": {"r²SCAN+rVV10": -3.21, "rev-vdW-DF2": -2.86, "optB88-vdW": -2.62, "spread": "0.59 eV (18%)"}, "reaction_energy_eV": {"r²SCAN+rVV10": -3.83, "rev-vdW-DF2": -3.44, "optB88-vdW": -3.21, "spread": "0.62 eV (16%)"}, "vibrations": "calculated", "log10_prefactor_per_second_at_250_C": 13.2, "notes_on_the_results": {"doubts": ["By r²SCAN+rVV10 at 250 °C its H could return within a second, so its rate holds only if that H is carried off.", "Its reaction energy is that of a lower form of the product, to which no way was calculated."]}}, "log10_rate_of_the_fastest_reaction_per_site_per_second": {"r²SCAN+rVV10": [5.5, 5.4, 5.4], "rev-vdW-DF2": [5.5, 5.4, 5.4], "optB88-vdW": [5.5, 5.4, 5.4], "spread": [0.0, 0.0, 0.0]}}}, "inhibitor_layers": {"Ru(0001)": {"form": "a layer of C₆H₉ from hexyne, held by C–Ru bonds (hexyne → C₆H₉* + ½ H₂)", "molecules_in_the_cell": 5, "molecules_per_nm2": 3.2, "height_Å": 4.8, "bonds_to_the_face": {"C–Ru": {"for_each_molecule": 6.4, "mean_Å": 2.18}}, "share_of_the_face_hidden_from_above": 0.94, "widest_opening_from_above_Å": 0.9, "widest_opening_with_one_missing_Å": 1.8, "energy_of_adding_the_first_eV": {"r²SCAN+rVV10": -3.16, "rev-vdW-DF2": -2.88, "optB88-vdW": -2.71, "spread": "0.45 eV (14%)"}, "loss_by_H₂": {"equation": "C₆H₉* + H₂ → hexyne + H*", "doubts": ["Some of these results are doubtful; see the notes after them."], "note": "Its top isn't given, as no sound one was located.", "reaction_energy_with_the_by_product_in_the_gas_eV": {"r²SCAN+rVV10": 1.73, "rev-vdW-DF2": 1.53, "optB88-vdW": 1.47, "spread": "0.26 eV (15%)"}, "vibrations": "calculated", "log10_rate_per_molecule_per_second": {"r²SCAN+rVV10": [-13.5, -7.6, -4.6], "rev-vdW-DF2": [-9.5, -5.5, -3.0], "optB88-vdW": [-8.5, -4.9, -2.5], "spread": [5.0, 2.7, 2.1]}, "notes_on_the_results": {"doubts": ["One of its bonds parts where no saddle was located, so its saddle is that of another stage.", "The layer is crowded, in that its weakest molecule gains 1.7 eV less than a lone one in r²SCAN+rVV10. Any one molecule's loss can relieve that, so a fast loss may only thin the layer."]}}}, "SiOCH": {"no_layer": "No layer was built, since by r²SCAN+rVV10 the whole molecule leaves within a second even at 100 °C, and no reaction that was found would leave a lasting product within an hour at 1 kPa and up to 400 °C."}}, "precursor_on_a_full_layer": {"Ru(0001)": {"cell": "1.57 nm², with 175 atoms in the slab and its layer, 2×2 k-points and a cutoff of 510 eV", "not_searched": ["No attack on the inhibitor was searched, since none of the usual sorts suits it and this precursor."], "whole_molecule": {"shortest_distances_Å": {"its H to an inhibitor's H": 2.18}, "height_of_its_Ru_above_the_undisturbed_layer's_highest_heavy_atom_Å": 2.6, "bader_charge_of_the_bound_molecule_e": 0.01, "binding_energy_eV": {"r²SCAN+rVV10": -0.68, "rev-vdW-DF2": -0.57, "optB88-vdW": -0.79, "spread": "0.22 eV (32%)"}, "vibrations": "estimated", "desorption": {"log10_prefactor_per_second_at_250_C": 16.3, "log10_rate_constant_per_second": {"r²SCAN+rVV10": [9.6, 10.9, 11.7], "rev-vdW-DF2": [10.8, 11.9, 12.6], "optB88-vdW": [8.3, 9.8, 10.8], "spread": [2.5, 2.1, 1.8]}}}, "fastest_reaction_by_r²SCAN+rVV10_at_250_C": {"equation": "RuCp₂ → C₁₀H₉Ru* + H*, by C–H scission", "doubts": ["Its way in between the inhibitors wasn't followed all the way from the gas, and may have a higher point.", "Some of these results are doubtful; see the notes after them."], "sort": "scission of one of its C–H bonds", "lengths_at_its_top_Å": {"C–H, parting": 1.43}, "barrier_eV": {"r²SCAN+rVV10": 2.85, "rev-vdW-DF2": 3.1, "optB88-vdW": 3.14, "spread": "0.29 eV (10%)"}, "top_eV": {"r²SCAN+rVV10": 2.18, "rev-vdW-DF2": 2.53, "optB88-vdW": 2.35, "spread": "0.35 eV (16%)"}, "reaction_energy_eV": {"r²SCAN+rVV10": 1.37, "rev-vdW-DF2": 1.79, "optB88-vdW": 1.6, "spread": "0.42 eV (31%)"}, "vibrations": "estimated", "log10_prefactor_per_second_at_250_C": 11.0, "notes_on_the_results": {"doubts": ["By r²SCAN+rVV10 at 250 °C its H could return within a second, so its rate holds only if that H is carried off.", "The search moved inhibitors by up to 1.9 Å across the face, and the energies include that. No barrier to those moves was calculated, so the layer may block more than this shows."]}}, "log10_rate_of_the_fastest_reaction_per_site_per_second": {"r²SCAN+rVV10": [-26.0, -21.3, -18.1], "rev-vdW-DF2": [-30.2, -24.8, -21.0], "optB88-vdW": [-28.0, -23.0, -19.5], "spread": [4.2, 3.5, 2.9]}}}, "precursor_on_a_layer_with_one_molecule_missing": {"Ru(0001)": {"cell": "1.57 nm², with 160 atoms in the slab and its layer, 2×2 k-points and a cutoff of 510 eV", "not_searched": ["No attack on the inhibitor was searched, since none of the usual sorts suits it and this precursor."], "whole_molecule": {"shortest_distances_Å": {"its Ru to an inhibitor's H": 3.11}, "height_of_its_Ru_above_the_undisturbed_layer's_highest_heavy_atom_Å": 2.3, "bader_charge_of_the_bound_molecule_e": 0.0, "binding_energy_eV": {"r²SCAN+rVV10": -0.59, "rev-vdW-DF2": -0.46, "optB88-vdW": -0.66, "spread": "0.20 eV (34%)"}, "vibrations": "estimated", "desorption": {"log10_prefactor_per_second_at_250_C": 16.3, "log10_rate_constant_per_second": {"r²SCAN+rVV10": [10.6, 11.7, 12.4], "rev-vdW-DF2": [12.2, 13.0, "at once"], "optB88-vdW": [9.8, 11.0, 11.9], "spread": [2.4, 2.0, null]}}}, "fastest_reaction_by_r²SCAN+rVV10_at_250_C": {"equation": "RuCp₂ → C₁₀H₉Ru* + H*, by C–H scission", "doubts": ["Some of these results are doubtful; see the notes after them."], "sort": "scission of one of its C–H bonds", "lengths_at_its_top_Å": {"C–H, parting": 1.59}, "barrier_eV": {"r²SCAN+rVV10": 1.19, "rev-vdW-DF2": 1.38, "optB88-vdW": 1.5, "spread": "0.31 eV (26%)"}, "top_eV": {"r²SCAN+rVV10": 0.6, "rev-vdW-DF2": 0.92, "optB88-vdW": 0.84, "spread": "0.32 eV (53%)"}, "reaction_energy_eV": {"r²SCAN+rVV10": 0.11, "rev-vdW-DF2": 0.47, "optB88-vdW": 0.39, "spread": "0.36 eV (327%)"}, "vibrations": "estimated", "log10_prefactor_per_second_at_250_C": 11.4, "notes_on_the_results": {"doubts": ["By r²SCAN+rVV10 at 250 °C its H could return within a second, so its rate holds only if that H is carried off.", "Its saddle wasn't followed down to the reactants and the products."]}}, "log10_rate_of_the_fastest_reaction_per_site_per_second": {"r²SCAN+rVV10": [-6.8, -5.7, -4.9], "rev-vdW-DF2": [-10.6, -8.7, -7.5], "optB88-vdW": [-9.6, -8.0, -6.8], "spread": [3.8, 3.0, 2.6]}}}, "comparison": {"about": "These are calculated steps on ideal slabs, and no forecast of whether or where a film grows, even where the methods agree. A rule that we built on such steps called 22 of 50 published cases of selective deposition rightly (44%), where always saying “no selectivity” gets 25. What follows comes from the same states as the rates above. The precursor's uptake is how often an empty site gains it for at least a second. Where the bound molecule stays that long, every collision is assumed to count, less any that a calculated saddle before that state turns back. Otherwise it's the collisions times the chance of its likeliest reaction that leaves its central atom there. It has a range where a product can fall back or carry that atom off, or where the whole molecule, if it ignored its neighbours, would fill most sites but leaves within a second, as the further step that uses that state up takes a second or no time. Where r²SCAN+rVV10 has a by-product leave within that second, its calculated exit is the further step, and gives no range. By our own criterion the inhibitor stays where a lone molecule takes the layer's form within 100 s at 100 Pa, and then can't return to the gas within a second. A form that loses an H to a metal, or an acidic one to a bare metallic nitride's N or a metal's adsorbed O (whose hop to the metal is assumed), stays instead unless it's over 0.2 eV uphill in free energy, with that H adsorbed or gone as H₂ at 0.1 Pa, and always where we lack the H's energy. The layer is then taken to be complete, unless heat removes one of its molecules, or takes one over the top of a scission on a metal (other than a β hydrogen's), within a second, which may only thin it, and the precursor then has no rate. Nor has it where a form that wouldn't last crosses such a top, or loses one of two fragments other than H, sooner than it returns to the gas. Otherwise, where no form stays the surface is taken to be clean, though a few molecules may still break there, and where only another form does, whose layer wasn't calculated, the precursor has no rate. A layer is full by our own cut-off on what a further molecule gains, and a missing molecule's site is as it was before the inhibitor came. Further bonds, cross-links and reactions of a molecule's leftover ligands are left out, and only a few sorts of loss were searched. A form that has given off a by-product is assumed not to return, though on a hydroxylated oxide it might, by taking a neighbouring OH's proton.", "the_inhibitor's_fate": {"Ru(0001)": {"note": "These leave out its decomposition, which has no calculated rate.", "r²SCAN+rVV10": ["stays unless it decomposes", "stays unless it decomposes", "stays unless it decomposes"], "rev-vdW-DF2": ["stays unless it decomposes", "stays unless it decomposes", "stays unless it decomposes"], "optB88-vdW": ["stays unless it decomposes", "stays unless it decomposes", "stays unless it decomposes"]}, "SiOCH": {"r²SCAN+rVV10": ["reacts too slowly to stay", "reacts too slowly to stay", "reacts too slowly to stay"], "rev-vdW-DF2": ["reacts too slowly to stay", "reacts too slowly to stay", "reacts too slowly to stay"], "optB88-vdW": ["reacts too slowly to stay", "reacts too slowly to stay", "reacts too slowly to stay"], "HSE06-D3(BJ)": ["reacts too slowly to stay", "reacts too slowly to stay", "reacts too slowly to stay"], "ωB97M-V": ["reacts too slowly to stay", "reacts too slowly to stay", "reacts too slowly to stay"]}}, "log10_of_the_precursor's_uptake_on_Ru(0001)_over_that_on_SiOCH": {"without the inhibitor": {"r²SCAN+rVV10": [23.9, 19.2, 16.1], "rev-vdW-DF2": [22.7, 18.3, 15.5], "optB88-vdW": [19.1, 15.3, 12.9], "spread": [4.8, 3.9, 3.2]}}, "at_250_C": {"the inhibitor": "By r²SCAN+rVV10, on Ru(0001) the inhibitor stays unless it decomposes, and on SiOCH it reacts too slowly to stay. On Ru(0001) one more molecule would still lower the free energy, by about 0.1 eV, so a real layer may be denser, and may block better. On Ru(0001) no rate is given for the layer's loss by heat. The film's own surface is like Ru(0001), so in this model further doses of the inhibitor would fare on the film as they do there.", "without the inhibitor": "By r²SCAN+rVV10, on Ru(0001) the precursor binds by 2.7 eV and stays, and is assumed to be taken up at every collision, which is an upper limit, as any barrier on its way in is left out. On Ru(0001) its bound state already has a bond far longer than in the gas, and so is partly reacted. On SiOCH the precursor is taken up by reacting (O–H* + RuCp₂ → O–Ru(C₅H₅)* + CpH), at under 10^-10 s⁻¹. On SiOCH that reaction may have an easier way than the one that is given, so the rate may be too low. Its calculated uptake is at least tenfold faster on Ru(0001) by all 3 methods."}}}